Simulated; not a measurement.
{"formula": "SbAs3Se6", "space_group": "P2_1/m", "property": "effective masses", "method": {"name": "r²SCAN+rVV10 without spin–orbit coupling or phonons, as the bare bands' conductivity masses, averaged over each edge's carriers at 300 K", "program": "The DFT code and BoltzTraP2 26.3.1", "known_error": "In our tests against HSE06 with spin–orbit coupling, r²SCAN's mean masses were 8% off for the electrons of 12 semiconductors and 13% off for the holes of nine, which were mostly too light."}, "notes": ["A carrier's mass is the harmonic mean over directions.", "The distance to the next band is the least at one k-point, among the states within 0.1 eV of the edge.", "Coordinates of k are in the reciprocal axes of the conventional cell.", "The remaining notes are on the crystal's structure and ground state.", "Without spin–orbit coupling, a narrow gap in r²SCAN+rVV10 of a compound of Sb, Te, Hg or Tl can be too wide as well as too narrow."], "values": {"electron_mass_mₑ": 0.28, "electron_masses_by_direction_mₑ": {"along b": 0.14, "at 13° from the normal to the bc plane": 0.37, "at 13° from c": 1.2}, "electron_density_of_states_mass_mₑ": 0.58, "effective_density_of_conduction_states_at_300_K_per_cm3": 1.1e+19, "conduction_bottom_at": "near k = (0.01, 0, −0.32)", "distance_to_the_next_conduction_band_eV": 0.21, "hole_mass_mₑ": 0.68, "hole_masses_by_direction_mₑ": {"along b": 0.35, "at 5° from a": 0.7, "at 5° from the normal to the ab plane": 7.0}, "hole_density_of_states_mass_mₑ": 1.5, "effective_density_of_valence_states_at_300_K_per_cm3": 4.6e+19, "valence_top_at": "near k = (0.5, 0.15, −0.5)", "distance_to_the_next_valence_band_eV": 0.19}, "structure": {"cell": {"a": 11.642, "b": 3.809, "c": 12.126, "beta": 107.32}, "sites": [["Sb", "2e", 0.1679, 0.25, 0.4781], ["As", "2e", 0.3645, 0.25, 0.947], ["As", "2e", 0.5882, 0.25, 0.6299], ["As", "2e", 0.9143, 0.25, 0.1488], ["Se", "2e", 0.14, 0.25, 0.9928], ["Se", "2e", 0.2532, 0.25, 0.2959], ["Se", "2e", 0.5602, 0.25, 0.8944], ["Se", "2e", 0.6041, 0.25, 0.437], ["Se", "2e", 0.7385, 0.25, 0.2149], ["Se", "2e", 0.984, 0.25, 0.6312]], "relaxed_in": "r²SCAN+rVV10", "starting_structure": "a calculated one from the Alexandria database"}, "ground_state": {"method": "r²SCAN+rVV10", "program": "dft", "energy_above_hull_meV_per_atom": 27, "magnetic_order": "none"}, "run_times": {"this_property": ["r²SCAN+rVV10 single point with band energies, 7 runs (20 atoms, 48 k-points): from 10 s (bands at 2 k-points) to 55 s (bands at 320 k-points) on 16 vCPUs (AMD EPYC), summing to 4.0 min.", "BoltzTraP2, band interpolation and Boltzmann transport (20 atoms, 6 bands, 686 irreducible k-points): 15 s on 4 vCPUs (AMD EPYC).", "Together these used 66 vCPU-minutes."]}}